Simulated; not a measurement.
{"property": "migration barrier of a dopant or an impurity", "host": "Si", "host_structure": "diamond-cubic", "guest": "Mn", "defect": "interstitial Mn", "charge": 0, "unpaired_electrons": 3, "choice_of_charge": "A rough first look in r²SCAN tried the charges +2, +1 and 0. This one was taken as the lowest of those over part of the gap. It needn't be the stable one at a given Fermi level.", "definition": "The highest point of the lowest path that was found on which the guest can travel without end in at least one direction, counted from the defect's lowest form (a form is a relaxed local minimum), at a fixed charge and spin. As for diffusion in equilibrium, the path needn't pass through that form, though a guest that starts there has to get out of it first. The guest may take a host atom's site while that atom stays beside it (within 3.3 Å for the lowest form, unless the path has a lower one, and about 4.7 Å on the way, or 0.3 Å more in the larger cell). It leaves out the energy to form the defect, and any trapping at others.", "method": "Plane-wave PAW DFT in our DFT code, on the host's r²SCAN lattice, with the supercell fixed and all atoms free. Forms were relaxed from many starts and joined by climbing-image elastic bands, in r²SCAN at 420 eV, in 64 sites with 2×2×2 k-points. The search then went on from its low forms and hops in 216 sites with one mean-value k-point. In all it took 130 relaxations and 66 bands in r²SCAN. r²SCAN's barrier is from single points on the deciding structures, at 520 eV with 2×2×2 k-points. HSE06's adds to each of those the change from r²SCAN to HSE06 in the 64-site cell, where both relaxed the forms and the bands. HSE06 had no search of its own. The number of unpaired electrons was held, and a path on which it changes could be lower. There is no zero-point, thermal, spin–orbit or added dispersion term.", "known_errors": "Against measured barriers of interstitials, r²SCAN missed 13 in covalent semiconductors, mostly silicon, by 0.11 eV on average (at worst 0.75 too low); 5 of H, Li and He in TiO₂, SnO₂ and In₂O₃ by 0.42 eV on average (at worst 1.15 too low); and 10 loosely measured ones, most in nitrides, by 0.43 eV on average (at worst 1.15 too low). HSE06 did about as well. None was of a halogen or in HfO₂, ZrO₂ or Al₂O₃, and a measured barrier can include trapping or be along a harder direction. The search can miss a lower form or path. A second one, with other random starts and twice the effort, moved 3 of 97 barriers by over 0.1 eV. VASP, on the same structures, came within 0.02 eV of 18 r²SCAN barriers of closed-shell defects in hosts with a gap, on average, and 0.11 at worst.", "doubts": ["Some of these results are doubtful; see the notes after them."], "migration_barrier_eV": {"r2SCAN": 0.67, "HSE06": 0.64}, "r2SCAN_barrier_is_for_travel": "in all three dimensions", "directions": {"about": "These are r²SCAN's as relaxed, and those by extent count from form A. Directions and planes are in the conventional cell, and stand for their equivalents, which together may span more dimensions than one path does. All but the lowest had a lighter search, and so are upper bounds.", "r2SCAN_barriers_by_extent_of_travel_eV": {"in all three dimensions": 0.67}}, "path": {"about": "Structures and energies here are r²SCAN's as relaxed, before the final single points, and energies count from form A. A letter stands for all of a form's copies by symmetry, and a hop may be taken either way. Up to five of the lowest forms are listed, with those on the path. Other atoms than those named may lie well off their sites.", "forms": {"A": {"r2SCAN_energy_eV": 0.0, "is": "Mn between the sites. Nearest to the guest are 10 Si at 2.40 to 2.81 Å."}, "B": {"r2SCAN_energy_eV": 0.59, "is": "Mn between the sites. Nearest to the guest are 6 Si at 2.36 Å."}}, "hops": [{"hop": 1, "between": ["A", "A"], "largest_moves": "Mn by 2.4 Å", "r2SCAN_energies_along_it_eV": [0.0, 0.0, 0.67, 0.55, 0.3, 0.02], "is_the_highest": true, "its_moments_or_occupations_change_on_the_way": true}], "a_sequence_of_hops_that_repeats": [1], "at_the_highest_saddle": "Nearest to the guest are 6 Si at 2.33 to 2.44 Å."}, "other_spins_with_energies_over_this_lowest_form": [{"unpaired_electrons": 1, "lowest_form_eV": {"r2SCAN_in_the_smaller_cell": 0.59}, "top_of_its_path_eV": {"r2SCAN_in_the_smaller_cell": 1.36}}], "r2SCAN_as_relaxed_by_sites_in_the_supercell_eV": {"64": 0.68, "216": 0.67}, "structures": {"about": "The cells are the host's r²SCAN ones. The atoms are those within 4.5 Å of the guest, in Å from it, as r²SCAN relaxed them. The saddle needn't lie beside the lowest form.", "space_group": "Fd-3m (227)", "conventional_cell_ang": [[5.444, 0.0, 0.0], [0.0, 5.444, 0.0], [0.0, 0.0, 5.444]], "supercell_ang": [[0.0, -16.332, 0.0], [-16.332, 0.0, 0.0], [0.0, 0.0, -16.332]], "lowest_form": ["Mn 0.00 0.00 0.00", "Si -1.43 1.36 -1.37", "Si -1.43 -1.38 1.38", "Si 1.33 1.43 1.44", "Si 1.33 -1.45 -1.44", "Si 2.62 -0.01 0.00", "Si -0.04 2.74 0.02", "Si -0.04 -0.02 -2.74", "Si -0.04 0.01 2.75", "Si -0.04 -2.75 -0.02", "Si -2.81 -0.01 0.00", "Si 4.01 1.35 -1.35", "Si 4.01 -1.36 1.36", "Si 1.32 4.08 -1.36", "Si 1.32 1.36 -4.08"], "highest_saddle": ["Mn 0.00 0.00 0.00", "Si -0.96 0.96 -1.89", "Si -0.96 -1.89 0.97", "Si -2.34 -0.40 -0.40", "Si 1.95 1.02 1.01", "Si 0.49 -0.41 2.35", "Si 0.49 2.35 -0.41", "Si 1.80 -1.74 -1.74", "Si 0.45 -3.17 -0.40", "Si 0.46 -0.40 -3.17", "Si 3.22 -0.39 -0.39", "Si -3.66 0.97 0.97", "Si -0.90 0.96 3.68", "Si -0.90 3.68 0.96", "Si -2.26 2.31 2.31", "Si -3.63 -1.78 -1.77", "Si 1.84 -1.78 3.68", "Si 1.84 3.68 -1.79"]}, "notes_on_the_results": {"doubts": ["The lowest form's or the saddle's largest moves, in the smaller cell and then in HSE06, add up to over 0.8 Å, so HSE06's value is less sure."]}, "warnings_in_any_run_including_those_set_aside": {"cutoff_below_recommended": "The cutoff of 420 eV is below the recommended 500 eV.", "changed_orbitals": "An atom's p, d or f electrons moved to other orbitals or atoms between two SCF runs.", "neb_electronic_states": "The barrier may be based on energies from two different electronic states.", "band_order_not_read": "Two electronic states cross at the path's highest point.", "neb_end_point": "The last end point has a residual force of 0.146 eV/Å, so the barrier from this end point is underestimated.", "changed_spin": "The magnetic moment of an atom or the cell changed by 0.8 Bohr magnetons between two SCF runs.", "barrier_in_doubt": "The barrier may be inaccurate."}, "run_times": ["a first look at one charge, with several r²SCAN relaxations side by side, in our DFT code (65 atoms): 576 s on 16 vCPUs (AMD EPYC).", "a stretch of the search, which is many r²SCAN relaxations and elastic bands, in our DFT code, 13 runs (65 to 217 atoms): 2,823 to 14,713 s each on 16 vCPUs (AMD EPYC, Intel Xeon).", "r²SCAN single point, in our DFT code, 6 runs (65 atoms): 35 to 102 s each on 16 vCPUs (AMD EPYC, Intel Xeon).", "r²SCAN single point, at the higher cutoff and on the finer mesh, in our DFT code, 2 runs (217 atoms): 424 to 448 s each on 16 vCPUs (AMD EPYC).", "relaxations in r²SCAN and then in HSE06, in our DFT code (65 atoms): 333 s on 16 vCPUs (AMD EPYC).", "elastic bands in r²SCAN and then in HSE06, with their ends' relaxations, in our DFT code (65 atoms): 1,907 s on 16 vCPUs (AMD EPYC).", "elastic bands in r²SCAN and then in HSE06, with their ends' relaxations, in our DFT code (65 atoms): 2,199 s on 32 vCPUs (AMD EPYC).", "HSE06 single point, in our DFT code (65 atoms): 225 s on 16 vCPUs (AMD EPYC)."]}